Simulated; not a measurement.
{"title": "HCl splitting its H–Cl bond, from starts over Zn and O, on fluorinated wurtzite ZnO(10-10), with 11.9 F per nm²", "sort": "an etchant's dissociation", "process": "chemical etching, by neutral molecules or atoms in a vacuum, with no ions, light or solvent", "equation": "the surface + HCl(g) → Cl (on 1 Zn) + H (on 1 O), with the surface's F108–Zn132 and O117–Zn133 parted", "notation": "A star marks an atom that is bound to the rest of the solid, a dot a dangling bond, and (g) one molecule or atom in the gas.", "surface": "fluorinated wurtzite ZnO(10-10), with 11.9 F per nm².", "molecules": ["HCl, hydrogen chloride"], "series": [{"series": "A molecule parts over two of the surface's atoms (the proton's relay: none; the surface: fluorinated wurtzite ZnO(10-10), with 11.9 F per nm²; the atoms to which its halves are drawn: Zn and O)", "what_changes": "the etchant", "here": "HCl"}, {"series": "A molecule parts over two of the surface's atoms (the etchant: HCl; the proton's relay: none; the atoms to which its halves are drawn: a cation and O)", "what_changes": "the surface and its site", "here": "fluorinated wurtzite ZnO(10-10), with 11.9 F per nm²; Zn and O"}], "method": {"slab": "The slab was cut from the bulk crystal, with 4 bilayers, of which the lowest 2 are held. Some of the top layer's O were each exchanged for two F, at places that were sought with the learned potential PET-MAD and ranked in r²SCAN+rVV10. That layer is an oxyfluoride, with about a quarter of the F below the surface. Its back has the same ending, which is held too. For this record DFT relaxed all but the 72 held atoms of the slab's 144 (Zn₆₄O₄₈F₃₂), in a periodic cell of 12.90 by 10.39 Å at 90° (1.34 nm²) that is 27.5 Å high. The cell's sides and the held atoms' places were set beforehand, with our DFT code, another plane-wave PAW code.", "dft": "Plane-wave PAW DFT in VASP 6.6.1, with a cutoff of 500 eV, the Γ point alone, Gaussian smearing of 0.01 eV and a dipole correction. Each gas is one molecule in a box, at the same cutoff. The PAW datasets are VASP's Cl_h, F_GW_new, H_GW, O_GW_new and Zn_GW, whose projectors are applied in real space on slabs. Structures were converged on r²SCAN+rVV10's own forces, to 0.03 eV/Å unless a doubt says otherwise, by our optimiser, in which a learned potential only chooses the next point. Each energy is then a single point from a fresh start, with its total moment held at a whole number. Where a closed shell on a slab had orbitals that polarise easily, or a narrow gap, a start with opposed moments was tried too, and a triplet if that won, if the gap was narrow or, in r²SCAN+rVV10, if one atom had filled and empty levels close together. A molecule with a small gap was tried at other total moments. Other methods began from r²SCAN+rVV10's moments, and on a slab kept an open shell's total. The lowest state is given, and that search can miss a lower one. The values in HSE06-D3(BJ), rev-vdW-DF2 and RPBE are such single points on r²SCAN+rVV10's structures, and not those methods' own minima or saddles. RPBE has no dispersion term, so can put a state that dispersion binds, as it does a large adsorbed molecule, far too high. Short launches in RPBE start each run, seed its spins, and print the charges of r²SCAN+rVV10's orbitals, which they then hold still. Their energies and forces, of which VASP can warn, aren't used. HSE06's exact exchange is on VASP's coarser grid (PRECFOCK = Fast), which by an estimate puts about 1% of such cases off by 0.02 to 0.05 eV, or over 10% of a small value.", "search": "Paths were searched with the potential PET-MAD (PET-MAD-S 1.6, learned from r²SCAN without spin), with D3(BJ) added. From 4 choices of reacting atoms it relaxed 302 poses with the bonds half made, tried to climb from 20 of them to saddles, and drove the bonds from 30 other starts, and found 34 paths, repeats included. The choices were of these sorts: over two bonded atoms; over two atoms that aren't bonded. One of the lowest paths was then tried in DFT. A lower path, or another reaction altogether, may exist. Any barrier between the gas and the path's start wasn't searched for in DFT. Beside those counts, a second search from 28 new starts, with another learned potential, offered DFT two further paths.", "zero_point_terms": "They are harmonic, from the vibrations of 11 atoms at and around the reacting bonds, with all the others held. DFT's are from central differences of 0.03 Å, which soften the turning of an X–H, so that a free H₂'s or HF's reads up to about 200i cm⁻¹. "}, "known_errors": ["This sort of step hasn't been checked against measurements. Where 17 saddles from the same search were set against experiments, mostly for small molecules on silicon and metals, r²SCAN+rVV10's energy from the gas was off by 0.38 eV on average (70% of their mean size), and too low in 16. These checks, and any counts of repeated searches, are from calculations in our DFT code, another code. The quickest 26 of 28 steps that were searched afresh in both codes had the same sort of outcome, though in one a search found only a part of the path. Their r²SCAN+rVV10 barriers and other energies differed by a mean 0.018 eV (under 2%), and by at most 0.05 eV but for two reaction energies (0.13 and 0.28 eV), whose searches probably found different products. The other 2 weren't compared.", "In a random 44 steps with a whole barrier, a harder search from another seed moved that by a mean 0.04 eV (3%), and lowered no highest saddle by over 0.05 eV, but in two it found only a barrier 0.3 or 0.5 eV (5 or 48%) higher. Of eight with a partial or stray path, it lowered one by 1.05 eV (75% of those barriers' mean). Of 11 with no barrier, it gave a saddle in one. ", "Energies are electronic ones, extrapolated to no smearing, with no zero-point, thermal or entropy terms and no spin–orbit coupling. They hold for this slab and coverage, and the slab's size wasn't varied for this case."], "doubts": ["Some of these results are doubtful; see the notes after them."], "reacting_bonds": {"mechanism_searched": "The molecule's Cl is drawn towards Zn, but may end elsewhere. Its H is drawn towards O, but may end elsewhere.", "site_and_mechanism": "over two atoms that aren't bonded", "bonds_to_break": ["Cl145–H146"], "pairs_that_the_search_drew_together": ["Zn133–Cl145", "O127–H146"]}, "outcome": "No barrier was found along this path. DFT followed it downhill to the reacted state. It starts 0.14 eV below the reactants apart, with the gas's nearest atom 2.7 Å from one of the surface's. The gas can also stay whole, as the adsorbed complex, and the barrier from that is unknown.", "values": [{"quantity": "barrier from the path's start to its end", "definition": "No saddle was found, in r²SCAN+rVV10. The other methods didn't test that.", "eV": {"r²SCAN+rVV10": 0.0}}, {"quantity": "adsorption energy", "definition": "The energy of the adsorbed complex less that of the reactants apart. It's negative where the gas binds, before it reacts. Only places near the reacting sites were searched.", "eV": {"HSE06-D3(BJ)": -0.34, "rev-vdW-DF2": -0.29, "RPBE": 0.29}, "zero_point_term_to_add_eV": {"r²SCAN+rVV10": 0.06}}, {"quantity": "reaction energy", "definition": "The energy of the path's end less that of the reactants apart. It's negative where the step releases energy. The product is the minimum in which this path ends, and may not be the lowest.", "eV": {"r²SCAN+rVV10": -1.1, "HSE06-D3(BJ)": -1.07, "rev-vdW-DF2": -0.91, "RPBE": -0.45}, "agreement": "The slab's 3 methods with dispersion agree on the sign, and span 0.19 eV, or 17% of r²SCAN+rVV10's value. RPBE, without dispersion, has the same sign as r²SCAN+rVV10.", "zero_point_term_to_add_eV": {"r²SCAN+rVV10": 0.14}}, {"quantity": "reaction energy to the lowest product found", "definition": "The energy of the same bond's splitting, to the lowest product of a separate search over sites and conformers, which a learned potential proposed and DFT relaxed. No path to that product was calculated. This case's series take this value. Its route or site: over two bonded atoms. In it O125 is bonded to H146, Zn110, Zn116 and Zn133; Zn133 is bonded to F138, O117, O125 and Cl145; Cl145 is bonded to Zn133 and Zn132; H146 is bonded to O125. The lowest product also has Zn109–F144 and Zn113–F144 formed, and Zn133–F144 parted, which its energy includes.", "eV": {"r²SCAN+rVV10": -1.57, "HSE06-D3(BJ)": -1.37, "rev-vdW-DF2": -1.18, "RPBE": -0.43}, "agreement": "The slab's 3 methods with dispersion agree on the sign, and span 0.39 eV, or 25% of r²SCAN+rVV10's value. RPBE, without dispersion, has the same sign as r²SCAN+rVV10."}], "states": {"about": "All of these are r²SCAN+rVV10's, unless a key names another method. An atom's number is its place in the cell, and a bonded neighbour is any atom within about 1.3 times the sum of the covalent radii, which at a saddle can be a mere contact. Energies count from the surface before the step, with any arriving gas far away. Stiff vibrations are the harmonic ones above 1300 cm⁻¹, of the atoms around the reacting bonds alone. A slab's gap and edges are those of the whole thin slab at its k-points, surface states and underside included, so they aren't the material's own. Where a molecule has no bound empty level, its LUMO is a state of its box. The dipole is the whole cell's, and is positive where its positive end is on top. Bader's charges are from VASP's smooth valence density, in basins that critic2 found, and in tests lay up to 0.23 e from those of our DFT code (about 6% of Si's, and 10% of H's). ", "in_order": [{"state": "the surface before the step", "is": "a minimum", "bonded_neighbours_Å": {"O127": "Zn111 1.84, Zn113 1.88, Zn136 1.91", "Zn133": "O125 1.91, O117 2.10, F144 1.94, F138 1.95"}, "bader_charges_e": {"O127": -1.21, "Zn133": 1.39}, "gap_eV": {"r²SCAN+rVV10": 1.75, "HSE06-D3(BJ)": 3.03}, "band_edges_from_the_vacuum_eV": {"r²SCAN+rVV10": {"highest_filled": -7.96, "lowest_empty": -6.21}, "HSE06-D3(BJ)": {"highest_filled": -8.91, "lowest_empty": -5.89}}, "dipole_e_Å": -0.07}, {"state": "the arriving gas", "is": "a molecule of HCl", "lengths_Å": {"Cl145–H146": 1.28}, "stiff_vibrations_per_cm": [2979], "bonded_neighbours_Å": {"Cl145": "H146 1.28", "H146": "Cl145 1.28"}, "bader_charges_e": {"Cl145": -0.3, "H146": 0.3}, "homo_lumo_gap_eV": {"r²SCAN+rVV10": 7.79, "HSE06-D3(BJ)": 8.3}}, {"state": "the adsorbed complex", "is": "a minimum off the path, the lowest that was found with the gas whole, which may lie at another site", "lengths_Å": {"Cl145–H146": 1.31, "Cl145–Zn132": 2.92, "H146–F143": 1.77}, "stiff_vibrations_per_cm": [2577], "bonded_neighbours_Å": {"Zn132": "F140 1.92, F144 1.94, F122 2.14, F108 2.28, O117 2.03", "F143": "Zn131 1.98, Zn136 1.99", "Cl145": "H146 1.31", "H146": "Cl145 1.31"}, "bader_charges_e": {"Zn132": 1.43, "F143": -0.75, "Cl145": -0.36, "H146": 0.39, "sum over the atoms from the gas": 0.03}, "gap_eV": {"r²SCAN+rVV10": 1.75, "HSE06-D3(BJ)": 3.02}, "dipole_e_Å": -0.02}, {"state": "the path's start", "is": "no minimum, but the point from which DFT's free relaxation began, as the potential's search placed it", "energy_eV": -0.14, "lengths_Å": {"Cl145–H146": 1.28, "Zn133–Cl145": 3.85, "O127–H146": 2.73}}, {"state": "the path's end", "is": "a minimum", "energy_eV": -1.1, "lengths_Å": {"Cl145–H146": 2.0, "Zn133–Cl145": 2.27, "O127–H146": 1.0}, "stiff_vibrations_per_cm": [3132], "bonded_neighbours_Å": {"O127": "H146 1.00, Zn111 1.93, Zn113 2.01, Zn136 2.12", "Zn133": "O125 1.92, F138 1.99, F144 2.00, Cl145 2.27", "Cl145": "Zn133 2.27", "H146": "O127 1.00"}, "bader_charges_e": {"O127": -1.28, "Zn133": 1.35, "Cl145": -0.62, "H146": 0.65, "sum over the atoms from the gas": 0.03}, "gap_eV": {"r²SCAN+rVV10": 1.69, "HSE06-D3(BJ)": 2.96}, "dipole_e_Å": -0.09, "other_bonds_since_the_reactants": "F108–Zn135 formed, and F108–Zn132 and O117–Zn133 parted"}]}, "structures": {"about": "Positions in Å of the reacting groups and the atoms that hold them, with the vacuum along +z. The minima and saddles are r²SCAN+rVV10's. The slab is periodic in its plane, so two bonded atoms may be printed a cell apart.", "the path's start": "Zn111 9.87 10.20 16.13; Zn113 12.82 10.43 16.22; O117 12.98 12.35 16.29; O125 11.34 14.88 17.09; O127 11.33 9.72 17.15; Zn133 11.62 13.10 17.72; Zn136 11.60 7.89 17.67; F138 9.82 12.56 18.28; F144 13.18 12.94 18.84; Cl145 11.48 10.94 20.91; H146 11.16 10.43 19.78", "the path's end": "Zn111 9.79 10.22 16.07; Zn113 12.90 10.47 16.23; O117 13.31 12.30 16.20; O125 11.23 15.09 17.21; O127 11.32 9.54 17.04; Zn133 11.36 13.53 18.32; Zn136 11.53 7.50 17.58; F138 9.42 13.16 18.53; F144 13.20 14.15 18.81; Cl145 12.05 11.50 19.06; H146 11.35 10.03 17.91"}, "notes_on_the_results": {"doubts": ["By the path's end, F108–Zn135 formed too. The search didn't ask for that, and the energies include it."]}, "run_times": ["search for the step's paths with the learned potential PET-MAD and D3(BJ), 2 runs (146 atoms): 1,935 to 2,320 s each on 16 vCPUs (AMD EPYC).", "starts for a second search with the learned potential PET-MAD and D3(BJ), 2 runs (146 atoms): 241 to 466 s each on 8 vCPUs (AMD EPYC).", "searches for saddles and their ends with a learned potential, and not DFT, 2 runs (146 atoms): 70 to 96 s each on one shared H100.", "single points on a second search's paths with the learned potential PET-MAD and D3(BJ), 2 runs (146 atoms): 99 to 132 s each on 4 vCPUs (AMD EPYC).", "r²SCAN+rVV10 relaxation in VASP, with the learned potential PET-MAD choosing the steps, 13 runs (144 to 146 atoms): 960 to 2,992 s each on 32 vCPUs (AMD EPYC, Intel Xeon).", "r²SCAN+rVV10 single point in VASP, after a rough start in RPBE, 15 runs (144 to 146 atoms): 673 to 3,333 s each on 32 vCPUs (AMD EPYC, Intel Xeon).", "r²SCAN+rVV10 relaxation of a molecule in VASP, with the learned potential PET-MAD choosing the steps (2 atoms): 57 s on 8 vCPUs (AMD EPYC).", "r²SCAN+rVV10 single point of a molecule in VASP, after a rough start in RPBE (2 atoms): 91 s on 8 vCPUs (AMD EPYC).", "r²SCAN+rVV10 search for saddles and their ends in VASP, with the learned potential PET-MAD choosing the steps, 2 runs (146 atoms): 5,262 to 86,822 s each on 32 vCPUs (AMD EPYC, Intel Xeon).", "search for the lowest product with the learned potential PET-MAD and D3(BJ), 2 runs (146 atoms): 263 to 392 s each on 16 vCPUs (AMD EPYC).", "rev-vdW-DF2 single point of a molecule in VASP, after a rough start in RPBE (2 atoms): 48 s on 8 vCPUs (AMD EPYC).", "RPBE single point of a molecule in VASP, after a rough start in RPBE (2 atoms): 26 s on 8 vCPUs (AMD EPYC).", "HSE06-D3(BJ) single point of a molecule in VASP, after a rough start in RPBE (2 atoms): 37 s on 8 vCPUs (AMD EPYC).", "rev-vdW-DF2 single point in VASP, after a rough start in RPBE, 6 runs (144 to 146 atoms): 616 to 1,134 s each on 16 vCPUs (AMD EPYC, Intel Xeon).", "RPBE single point in VASP, after a rough start in RPBE, 6 runs (144 to 146 atoms): 519 to 1,196 s each on 16 vCPUs (AMD EPYC, Intel Xeon).", "HSE06-D3(BJ) single point in VASP, after a rough start in RPBE, 6 runs (144 to 146 atoms): 1,527 to 2,176 s each on 32 vCPUs (AMD EPYC, Intel Xeon).", "r²SCAN+rVV10 force constants by finite differences in VASP, 6 runs (144 to 146 atoms): 12,134 to 25,246 s each on 32 vCPUs (AMD EPYC, Intel Xeon).", "r²SCAN+rVV10 force constants by finite differences in VASP (2 atoms): 359 s on 8 vCPUs (AMD EPYC)."]}